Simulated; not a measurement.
{"formula": "Ba2MnS3F2", "space_group": "Pnma", "property": "electric field gradients and quadrupole couplings", "method": {"name": "r²SCAN", "program": "dft", "known_error": "In our tests on 74 crystals, none a known magnet or with a U, 83 quadrupole couplings lay typically 10% from the measured ones, but small ones can be far off, and in four salts with nearly degenerate d orbitals Fe's Mössbauer splittings were mostly 1.6 to 3 times too large."}, "notes": ["The gradients are for atoms at rest. Vzz is the tensor's principal value of largest size. A coupling is the size of eQVzz/h, for the isotope's tabulated quadrupole moment Q (Stone, IAEA, INDC(NDS)-0833, 2021). A site's number counts its element's sites in the structure's order.", "The gradients are those of the magnetic state, whose order, uneven filling of the orbitals or slight distortion can give a site a gradient or an asymmetry that the structure's symmetry forbids. Where it makes a site's atoms differ, the largest is given. An NQR line leaves out the hyperfine field of that order, which would split it.", "The remaining notes are on the crystal's structure and ground state.", "r²SCAN can choose the wrong magnetic order, or give one to a crystal that really has none."], "caution": "Some of these results are doubtful; see the notes after them.", "structure": {"cell": {"a": 6.251, "b": 18.569, "c": 6.265}, "sites": [["Ba", "8d", 0.2478, 0.0798, 0.001], ["Mn", "4c", 0.3565, 0.25, 0.372], ["S", "4c", 0.2077, 0.25, 0.0462], ["S", "8d", 0.25, 0.149, 0.5016], ["F", "8d", 0.0009, 0.0011, 0.748]], "relaxed_in": "r²SCAN", "starting_structure": "a guess, made by putting other elements into another crystal's structure, and relaxing or resizing it with learned potentials"}, "values": {"sites": {"Ba": {"Vzz_1e21_V_per_m2": 0.85, "asymmetry": 0.84, "isotope": "137Ba", "quadrupole_coupling_size_MHz": 4.83, "highest_NQR_line_MHz": 2.69}, "Mn": {"Vzz_1e21_V_per_m2": -5.65, "asymmetry": 0.33, "Vzz_axis": "at 88° to its shortest bond (to S)", "isotope": "55Mn", "quadrupole_coupling_size_MHz": 45.1, "highest_NQR_line_MHz": 13.2}, "S1": {"Vzz_1e21_V_per_m2": -4.42, "asymmetry": 0.88, "isotope": "33S", "quadrupole_coupling_size_MHz": 7.41, "highest_NQR_line_MHz": 4.16}, "S2": {"Vzz_1e21_V_per_m2": 9.66, "asymmetry": 0.56, "isotope": "33S", "quadrupole_coupling_size_MHz": 16.2, "highest_NQR_line_MHz": 8.52}, "F": {"Vzz_1e21_V_per_m2": 0.168, "asymmetry": 0.44}}}, "ground_state": {"method": "r²SCAN", "program": "dft", "energy_above_hull_meV_per_atom": 76, "magnetic_order": "ferromagnetic", "kind_of_order_is_decided_in_this_method": false}, "notes_on_the_results": {"notes": ["By Löwdin's projections, Mn's d orbitals hold 5.45 electrons, and dxy + dx²−y² − (dxz + dyz)/2 − dz² is −0.07, with z along the axis of Vzz. These counts move charge from anions to cations, so they compare only between sites with like neighbours, and to about 0.03 electron. A positive imbalance makes Vzz more positive, but uneven p orbitals, which aren't counted, often outweigh it.", "Where the asymmetry is near 1, Vzz's sign and axis say little.", "The remaining notes are on the crystal's structure and ground state.", "The magnetic order is undecided, since the lowest states are too close to rank with confidence.", "Without a U, the gap in r²SCAN of a compound with moments on an open d shell can be several times too narrow."]}, "run_times": {"this_property": ["r²SCAN single point with electric field gradients (32 atoms, 72 k-points, spin-polarised): 67 s on 16 vCPUs (AMD EPYC).", "r²SCAN single point (32 atoms, 72 k-points, spin-polarised): 1.7 min on 16 vCPUs (AMD EPYC).", "Together these used 45 vCPU-minutes."]}}